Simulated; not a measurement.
{"formula": "HfZrO4", "space_group": "P2_1", "property": "shifts of the vibrations at Γ with pressure", "method": {"name": "harmonic modes at Γ, from force constants by perturbation theory in r²SCAN, in cells with 2% less and more volume, with the shape and atoms relaxed", "program": "The DFT code, with our own scripts for the modes and their slopes", "known_error": "In our tests on 14 insulators without moments, half of 62 measured slopes, all under 10 cm⁻¹ per GPa, were met within 0.4, and nine in ten within 1.1."}, "notes": ["A Grüneisen parameter is −d ln ν/d ln V, and a slope is that times the frequency over the bulk modulus, both at zero pressure and 0 K.", "In our tests, two codes' Grüneisen parameters differed by up to 0.15 for lines above 170 cm⁻¹, and mostly by up to 0.4 for those from 90 to 150, and none under 90 was compared. For a line near 90 cm⁻¹ that pressure softens fast, they were −5.9 and −4.4.", "Polar modes are taken at their transverse frequencies.", "The cell's angles change too, so the axes' changes needn't add up to the volume's.", "The values leave out spin–orbit coupling.", "The remaining notes are on the crystal's structure and ground state.", "The gap in r²SCAN is typically 20 to 30% too narrow, by our tests."], "structure": {"cell": {"a": 5.051, "b": 5.078, "c": 5.267, "beta": 90.03}, "sites": [["Hf", "2a", 0.2324, 0, 0.032], ["Zr", "2a", 0.2341, 0.5011, 0.4687], ["O", "2a", 0.0367, 0.2498, 0.7327], ["O", "2a", 0.0386, 0.7501, 0.7709], ["O", "2a", 0.428, 0.1387, 0.3662], ["O", "2a", 0.4338, 0.6433, 0.133]], "relaxed_in": "r²SCAN", "starting_structure": "an ordered model of a disordered alloy, made by putting other elements into a structure from the Materials Project or the Crystallography Open Database and relaxing it with the learned potential PET-OMat"}, "values": {"highest_mode_slope_cm-1_per_GPa": 3.2, "highest_mode_gruneisen_parameter": 0.93, "least_gruneisen_parameter_of_modes_from_50_cm-1": 0.29, "modes": [{"frequency_cm-1": 123, "symmetry": "A", "allowed_in": "Raman and infrared", "gruneisen_parameter": 2.2, "slope_cm-1_per_GPa": 1.3, "kinetic_energy_and_motion": "Hf 46%, O 45%"}, {"frequency_cm-1": 136, "symmetry": "A", "allowed_in": "Raman and infrared", "gruneisen_parameter": 2.5, "slope_cm-1_per_GPa": 1.6, "kinetic_energy_and_motion": "Hf 75%"}, {"frequency_cm-1": 144, "symmetry": "B", "allowed_in": "Raman and infrared", "gruneisen_parameter": 2.7, "slope_cm-1_per_GPa": 1.8, "kinetic_energy_and_motion": "Hf 57%, Zr 36%"}, {"frequency_cm-1": 156, "symmetry": "A", "allowed_in": "Raman and infrared", "gruneisen_parameter": 1.6, "slope_cm-1_per_GPa": 1.1, "kinetic_energy_and_motion": "Hf 52%, O 26%, Zr 23%"}, {"frequency_cm-1": 162, "symmetry": "B", "allowed_in": "Raman and infrared", "gruneisen_parameter": 1.5, "slope_cm-1_per_GPa": 1.2, "kinetic_energy_and_motion": "Hf 55%, Zr 42%"}, {"frequency_cm-1": 168, "symmetry": "A", "allowed_in": "Raman and infrared", "gruneisen_parameter": 1.6, "slope_cm-1_per_GPa": 1.2, "kinetic_energy_and_motion": "Zr 54%, Hf 36%"}, {"frequency_cm-1": 188, "symmetry": "A", "allowed_in": "Raman and infrared", "gruneisen_parameter": 1.98, "slope_cm-1_per_GPa": 1.8, "kinetic_energy_and_motion": "Zr 80%, O 16%"}, {"frequency_cm-1": 226, "symmetry": "B", "allowed_in": "Raman and infrared", "gruneisen_parameter": 3.4, "slope_cm-1_per_GPa": 3.6, "kinetic_energy_and_motion": "O 83%"}, {"frequency_cm-1": 255, "symmetry": "B", "allowed_in": "Raman and infrared", "gruneisen_parameter": 2.22, "slope_cm-1_per_GPa": 2.6, "kinetic_energy_and_motion": "O 77%"}, {"frequency_cm-1": 274, "symmetry": "B", "allowed_in": "Raman and infrared", "gruneisen_parameter": 2.55, "slope_cm-1_per_GPa": 3.3, "kinetic_energy_and_motion": "Zr 39%, O 33%, Hf 29%"}, {"frequency_cm-1": 285, "symmetry": "A", "allowed_in": "Raman and infrared", "gruneisen_parameter": 2.66, "slope_cm-1_per_GPa": 3.6, "kinetic_energy_and_motion": "O 68%, Zr 23%"}, {"frequency_cm-1": 296, "symmetry": "B", "allowed_in": "Raman and infrared", "gruneisen_parameter": 1.62, "slope_cm-1_per_GPa": 2.2, "kinetic_energy_and_motion": "O 55%, Zr 39%"}, {"frequency_cm-1": 305, "symmetry": "A", "allowed_in": "Raman and infrared", "gruneisen_parameter": 1.2, "slope_cm-1_per_GPa": 1.7, "kinetic_energy_and_motion": "O 92%"}, {"frequency_cm-1": 318, "symmetry": "A", "allowed_in": "Raman and infrared", "gruneisen_parameter": 3.32, "slope_cm-1_per_GPa": 5.0, "kinetic_energy_and_motion": "O 73%, Zr 19%; stretches Zr–O and Hf–O"}, {"frequency_cm-1": 321, "symmetry": "B", "allowed_in": "Raman and infrared", "gruneisen_parameter": 2.06, "slope_cm-1_per_GPa": 3.1, "kinetic_energy_and_motion": "O 73%, Zr 21%; stretches Zr–O"}, {"frequency_cm-1": 332, "symmetry": "B", "allowed_in": "Raman and infrared", "gruneisen_parameter": 1.62, "slope_cm-1_per_GPa": 2.5, "kinetic_energy_and_motion": "O 70%, Zr 23%; stretches Hf–O"}, {"frequency_cm-1": 348, "symmetry": "A", "allowed_in": "Raman and infrared", "gruneisen_parameter": 0.29, "slope_cm-1_per_GPa": 0.5, "kinetic_energy_and_motion": "O 51%, Zr 38%"}, {"frequency_cm-1": 368, "symmetry": "A", "allowed_in": "Raman and infrared", "gruneisen_parameter": 2.09, "slope_cm-1_per_GPa": 3.6, "kinetic_energy_and_motion": "O 99%; stretches Hf–O and Zr–O"}, {"frequency_cm-1": 380, "symmetry": "B", "allowed_in": "Raman and infrared", "gruneisen_parameter": 1.67, "slope_cm-1_per_GPa": 3.0, "kinetic_energy_and_motion": "O 84%; stretches Hf–O and Zr–O"}, {"frequency_cm-1": 394, "symmetry": "B", "allowed_in": "Raman and infrared", "gruneisen_parameter": 1.24, "slope_cm-1_per_GPa": 2.3, "kinetic_energy_and_motion": "O 83%, Zr 15%; stretches Zr–O"}, {"frequency_cm-1": 402, "symmetry": "A", "allowed_in": "Raman and infrared", "gruneisen_parameter": 0.78, "slope_cm-1_per_GPa": 1.5, "kinetic_energy_and_motion": "O 98%"}, {"frequency_cm-1": 452, "symmetry": "A", "allowed_in": "Raman and infrared", "gruneisen_parameter": 1.41, "slope_cm-1_per_GPa": 3.0, "kinetic_energy_and_motion": "O 95%; stretches Zr–O and Hf–O"}, {"frequency_cm-1": 475, "symmetry": "B", "allowed_in": "Raman and infrared", "gruneisen_parameter": 1.51, "slope_cm-1_per_GPa": 3.4, "kinetic_energy_and_motion": "O 100%; stretches Zr–O and Hf–O"}, {"frequency_cm-1": 478, "symmetry": "A", "allowed_in": "Raman and infrared", "gruneisen_parameter": 0.88, "slope_cm-1_per_GPa": 2.0, "kinetic_energy_and_motion": "O 100%; stretches Hf–O and Zr–O"}, {"frequency_cm-1": 521, "symmetry": "B", "allowed_in": "Raman and infrared", "gruneisen_parameter": 0.83, "slope_cm-1_per_GPa": 2.0, "kinetic_energy_and_motion": "O 98%"}, {"frequency_cm-1": 545, "symmetry": "B", "allowed_in": "Raman and infrared", "gruneisen_parameter": 1.34, "slope_cm-1_per_GPa": 3.4, "kinetic_energy_and_motion": "O 99%; stretches Hf–O and Zr–O"}, {"frequency_cm-1": 573, "symmetry": "A", "allowed_in": "Raman and infrared", "gruneisen_parameter": 1.36, "slope_cm-1_per_GPa": 3.7, "kinetic_energy_and_motion": "O 99%; stretches Zr–O"}, {"frequency_cm-1": 584, "symmetry": "A", "allowed_in": "Raman and infrared", "gruneisen_parameter": 1.45, "slope_cm-1_per_GPa": 4.0, "kinetic_energy_and_motion": "O 99%; stretches Hf–O"}, {"frequency_cm-1": 626, "symmetry": "B", "allowed_in": "Raman and infrared", "gruneisen_parameter": 1.02, "slope_cm-1_per_GPa": 3.0, "kinetic_energy_and_motion": "O 98%; stretches Hf–O and Zr–O"}, {"frequency_cm-1": 647, "symmetry": "A", "allowed_in": "Raman and infrared", "gruneisen_parameter": 1.37, "slope_cm-1_per_GPa": 4.2, "kinetic_energy_and_motion": "O 99%; stretches Hf–O and Zr–O"}, {"frequency_cm-1": 673, "symmetry": "A", "allowed_in": "Raman and infrared", "gruneisen_parameter": 1.39, "slope_cm-1_per_GPa": 4.4, "kinetic_energy_and_motion": "O 100%; stretches Hf–O and Zr–O"}, {"frequency_cm-1": 689, "symmetry": "B", "allowed_in": "Raman and infrared", "gruneisen_parameter": 1.04, "slope_cm-1_per_GPa": 3.4, "kinetic_energy_and_motion": "O 100%; stretches Zr–O and Hf–O"}, {"frequency_cm-1": 733, "symmetry": "B", "allowed_in": "Raman and infrared", "gruneisen_parameter": 0.93, "slope_cm-1_per_GPa": 3.2, "kinetic_energy_and_motion": "O 99%; stretches Hf–O and Zr–O"}], "bulk_modulus_GPa": 213, "percent_change_of_axes_for_1_percent_of_volume": {"a": 0.29, "b": 0.35, "c": 0.36}}, "ground_state": {"method": "r²SCAN", "program": "dft", "energy_above_hull_meV_per_atom": 19, "magnetic_order": "none"}, "notes_on_the_results": {"notes": ["A separate calculation of its harmonic spectrum, by frozen waves, found no imaginary mode at its own wavevectors."]}, "run_times": {"this_property": ["r²SCAN relaxation in a fixed cell, 9 runs (12 atoms, 280 k-points): from 18 s (4 steps) to 30 s (5 steps) on 16 vCPUs (AMD EPYC), summing to 3.4 min.", "r²SCAN DFPT Γ-point phonons with their ground state, 3 runs (12 atoms, 90 k-points): 26 to 30 s each on 16 vCPUs (AMD EPYC), summing to 83 s.", "Together these used 76 vCPU-minutes."]}}